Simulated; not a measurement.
{"formula": "LaRuPtGe2", "space_group": "P4/nmm", "property": "relaxed structure and formation energy", "method": {"name": "r²SCAN", "program": "dft", "known_error": "On alloys and other crystals with few anions or none in our tests, it missed measured formation enthalpies by 0.05 eV per atom and volumes by 1.5% on average. Its competing phases and elements may have used any of our builds. Put on one zero, their energies agreed within 0.13 meV per atom in nine of ten, but about one magnetic run in fifty ended in another state."}, "notes": ["A learned potential took the relaxation's first steps, and DFT finished it. No distortion of lower symmetry was looked for, except any that an order of spins or orbitals brings, so the crystal may be unstable against one.", "The values with spin–orbit coupling rest on a further run, with no atom moved. All the others leave it out.", "The hull is built from a list of measured and predicted phases of these elements, in the same method. Most of those were relaxed by a learned potential and then loosely by DFT, which in a few left the potential's cell as it was.", "In our tests the cohesive energies of 22 transition metals missed by 0.4 eV per atom on average, and a compound carries its elements' errors in proportion.", "The states at the Fermi level are averaged over about 0.1 eV.", "A label such as Ge1 counts that element's sites, in the structure's order.", "The formation energy is relative to double hcp La, hcp Ru, fcc Pt and diamond Ge.", "Our list of phases has no other structure of this formula, so none was compared."], "structure": {"origin_choice": 2, "cell": {"a": 4.383, "c": 9.892}, "sites": [["La", "2c", 0.25, 0.25, 0.2467], ["Ru", "2a", 0.75, 0.25, 0], ["Pt", "2c", 0.25, 0.25, 0.6264], ["Ge", "2b", 0.75, 0.25, 0.5], ["Ge", "2c", 0.25, 0.25, 0.8851]], "relaxed_in": "r²SCAN", "before_relaxation": {"source": "a guess, made by putting other elements into another crystal's structure, and relaxing or resizing it with learned potentials", "space_group": "P4/nmm", "origin_choice": 2, "cell": {"a": 4.402, "c": 9.821}, "sites": [["La", "2c", 0.25, 0.25, 0.2441], ["Ru", "2a", 0.75, 0.25, 0], ["Pt", "2c", 0.25, 0.25, 0.6243], ["Ge", "2b", 0.75, 0.25, 0.5], ["Ge", "2c", 0.25, 0.25, 0.884]]}}, "values": {"formation_energy_eV_per_atom": -0.894, "energy_above_hull_meV_per_atom": 3, "cohesive_energy_eV_per_atom": 5.63, "band_gap_eV": 0.0, "states_at_fermi_level_per_eV_per_atom": 0.42, "unenhanced_sommerfeld_coefficient_mJ_per_K2_per_mol_of_atoms": 1.0, "density_g_per_cm3": 10.14, "volume_Å3_per_atom": 19.0, "magnetic_order": "none", "formation_energy_with_spin_orbit_eV_per_atom": -0.888, "band_gap_with_spin_orbit_eV": 0.0, "states_at_fermi_level_with_spin_orbit_per_eV_per_atom": 0.42, "dimensions_of_bonding": 3, "is_polar": false, "nearest_neighbours_Å": {"Ru–Ge": 2.47, "Pt–Ge": 2.52, "La–Ru": 3.28}, "neighbours": {"La": "4 Ru at 3.28 Å, 9 Ge (4 at 3.33, 4 at 3.36 and 1 at 3.58 Å) and 4 Pt at 3.34 Å", "Ru": "4 Ge at 2.47 Å, 4 Ru at 3.10 Å and 4 La at 3.28 Å", "Pt": "5 Ge (4 at 2.52 and 1 at 2.56 Å) and 4 La at 3.34 Å", "Ge1": "4 Pt at 2.52 Å, 4 Ge at 3.10 Å and 4 La at 3.33 Å", "Ge2": "4 Ru at 2.47 Å, 1 Pt at 2.56 Å and 5 La (4 at 3.36 and 1 at 3.58 Å)"}, "shortest_distances_of_other_pairs_Å": {"Pt–Pt": 3.98}, "lowest_mixture_of_other_formulas": [{"formula": "La2RuPt3Ge4", "space_group": "P-4m2", "share_of_atoms": 0.667, "formation_energy_eV_per_atom": -0.978, "structure_is_from": "Alexandria"}, {"formula": "LaRu2Ge2", "space_group": "I4/mmm", "share_of_atoms": 0.333, "formation_energy_eV_per_atom": -0.738, "structure_is_from": "the Materials Project"}], "energy_above_that_mixture_meV_per_atom": 3}, "notes_on_the_results": {"notes": ["The relaxed crystal is itself among the listed phases, one built by analogy with a form of LaPtAuGe₂.", "No lower state came from starting with parallel or opposed spins."]}, "run_times": {"relaxation_and_ground_state": ["The learned potential PET-MAD, first guess at the structure, which DFT may not use (10 atoms): 13 s on 4 vCPUs (Intel Xeon).", "r²SCAN single point, 9 runs (10 atoms): from 10 s (196 k-points, light settings) to 28 s (192 k-points, spin-polarised, light settings) on 4 vCPUs (AMD EPYC), summing to 2.3 min.", "r²SCAN single point, 3 runs (20 atoms, spin-polarised, light settings): from 15 s (98 k-points) to 18 s (96 k-points) on 16 vCPUs (AMD EPYC), summing to 51 s.", "r²SCAN relaxation (10 atoms, 196 k-points, 5 steps): 19 s on 4 vCPUs (AMD EPYC).", "r²SCAN single point with band energies (10 atoms, 256 k-points, bands at 126 k-points): 11 s on 16 vCPUs (AMD EPYC).", "r²SCAN single point with density of states (10 atoms, 147 k-points, 1,176-point k-mesh for the density of states): 21 s on 4 vCPUs (AMD EPYC).", "r²SCAN+SOC single point with density of states (10 atoms, 147 k-points, 1,176-point k-mesh for the density of states): 29 s on 16 vCPUs (AMD EPYC).", "Together these used 37 vCPU-minutes."]}}